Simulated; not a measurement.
{"formula": "Cu2ZnGeSe4", "space_group": "I-4", "property": "an insulator's quasiparticle gap, as photoemission measures it", "method": {"name": "G₀W₀, starting from the crystal as relaxed in r²SCAN", "program": "dft", "settings": {"start": "PBE"}, "in_general": "One step of many-body perturbation theory corrects a starting functional's band edges for screened exchange and correlation. Excitons, phonons and spin–orbit coupling, which usually lower absorption edges, are left out. Started from r²SCAN it averaged 0.1 eV above 24 simple solids' measured gaps, and started from HSE06 0.3, scattering by 0.2. From r²SCAN, shallow filled d levels left gaps too narrow, by 1.4 eV in CuCl and 0.5 in ZnO, probably partly because our basis is incomplete. The DFT code calculates the quasiparticle levels. Our own scripts extrapolate them in plane waves and k-points, interpolate the corrections onto the crystal's denser bands, and for heavy atoms may estimate spin–orbit coupling from its effect in r²SCAN."}, "structure": {"cell": {"a": 5.599, "c": 11.109}, "sites": [["Cu", "2a", 0, 0, 0], ["Cu", "2c", 0, 0.5, 0.25], ["Zn", "2b", 0, 0, 0.5], ["Ge", "2d", 0, 0.5, 0.75], ["Se", "8g", 0.2462, 0.2452, 0.1256]], "relaxed_in": "r²SCAN", "starting_structure": "a calculated one from the Open Quantum Materials Database"}, "values": {"band_gap_by_G₀W₀_from_PBE_in_eV": null, "least_direct_gap_by_G₀W₀_from_PBE_in_eV": null, "excess_of_the_least_direct_gap_over_the_band_gap_by_G₀W₀_from_PBE_in_eV": null}, "notes_on_the_results": {"notes": ["G₀W₀ from PBE: no result, since PBE leaves this crystal with no gap, or one under 0.1 eV, and so would screen it as a metal."]}, "run_times": {"this_calculation": ["PBE ground state for G₀W₀, with its SCF unconverged (8 atoms, 32 k-points): 19 s on 4 vCPUs (AMD EPYC).", "PBE ground state for G₀W₀, unfinished (8 atoms, 32 k-points): 27 s on 4 vCPUs (AMD EPYC).", "Together these used 3.1 vCPU-minutes."]}}